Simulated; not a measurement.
{"material": "amorphous SnTiO₄ on GaN", "family": "amorphous insulators on GaN and silicon carbide", "design": {"channel": "GaN", "host": "Ti", "guest": "Sn", "share": 0.5, "nitrogen": 0}, "what": "one periodic stack of amorphous SnTiO₄ and GaN(0001), with two interfaces", "formula": "Ga120Sn19Ti19H18N120O85", "method": "Quenched from the melt with the learned potential PET-MAD, and partly relaxed in r²SCAN with the channel's inner planes held. The barriers use this stack's line-up, HSE06 edges for the channel, and dielectric-dependent PBE0 edges for the vibrating glass. The channel is two mirrored halves, whose backs are capped with hydrogen and face each other across a gap.", "check_against_measurements": {"summary": "Barriers for holes were compared with 18 photoemission values from three groups, mostly of simple oxides on GaN. A change of insulator within one group's values was 0.63 eV off, against 1.03 eV for predicting no change, but among the metal oxides alone it was hardly better than predicting no change. Barriers for electrons failed the same check (1.6 eV off, no better than no change), and oxynitrides, the interface's own dipole and the other properties are unchecked.", "properties": {"barrier for holes": {"bar": "missed, with an error in a change of 0.63 eV, where 0.5 was allowed and predicting no change gives 1.03", "least_change_taken_as_resolved": "0.65 eV"}}, "failed": {"barrier for electrons": "an error in a change of 1.63 eV, against a bar of 0.50 and 1.60 for predicting no change"}}, "known_limit": "Against 12 measured cases on GaN and SiC, ten of this method's conduction edges were within about 0.8 eV, as often high as low. MgO's was about 3 eV too low, and that of an oxide of Al and Ti 1.5 eV too high. So a change in the barrier for electrons between insulators was no better than predicting none.", "caveats": ["By our own rule, a cell is partly crystallised if its cations' strongest Bragg peak is over half a perfect crystal's. Glassy ones have 0.15 to 0.4 of it, and some lie between.", "The hybrid's gaps of these glasses can miss those of real films by about 2 eV either way. Silica's is 9.9 eV against a measured 8.9 (Afanas'ev and Stesmans, 2000), and MgO's barriers on GaN are 2.3 eV for holes and 0.1 for electrons, against a measured 1.2 and 2.8 (Supardan and colleagues, 2019)."], "against_photoemission": "This very pair wasn't compared. In the check's TiO₂ on GaN, the insulator's conduction edge over the channel's valence edge is 0.53 eV above one group's measured value, and the barrier for holes is 0.34 eV above one group's measured value. This design may miss by another amount.", "quench_ps": 13.8, "partly_crystallised": false, "strongest_bragg_peak_of_the_cations": 0.332, "barriers_ev": {"electrons": 0.263, "holes": 1.062}, "r2scan_gap_at_one_k_point_ev": 2.178, "largest_force_left_ev_angstrom": 0.148, "structure_from_learned_potential": {"lattice_angstrom": [[9.567, 5.524, 0.0], [-9.567, 5.524, 0.0], [0.0, 0.0, 46.231]], "sites_fractional": [["Ga", 0.9932, 0.4973, 0.6075], ["Ga", 0.1602, 0.8315, 0.6051], ["Ga", 0.9955, 0.998, 0.6064], ["Ga", 0.1594, 0.3311, 0.6072], ["Ga", 0.3295, 0.6653, 0.6045], ["Ga", 0.3289, 0.1683, 0.606], ["Ga", 0.4965, 0.4992, 0.6073], ["Ga", 0.6649, 0.8351, 0.6067], ["Ga", 0.4884, 0.0029, 0.6087], ["Ga", 0.6645, 0.3353, 0.6072], ["Ga", 0.8312, 0.6642, 0.6067], ["Ga", 0.8289, 0.1635, 0.6068], ["N", 0.1607, 0.6629, 0.5927], ["N", 0.3259, 0.0009, 0.592], ["N", 0.1607, 0.1663, 0.5929], ["N", 0.3287, 0.4971, 0.5929], ["N", 0.4979, 0.8383, 0.5937], ["N", 0.4981, 0.335, 0.5929], ["N", 0.6632, 0.6659, 0.5938], ["N", 0.8295, 0.9984, 0.5924], ["N", 0.6601, 0.1645, 0.5946], ["N", 0.8302, 0.4988, 0.5922], ["N", 0.9945, 0.8319, 0.592], ["N", 0.995, 0.3317, 0.5929], ["Ga", 0.1652, 0.6657, 0.5505], ["Ga", 0.3328, 0.0003, 0.5504], ["Ga", 0.1657, 0.1665, 0.5508], ["Ga", 0.3327, 0.499, 0.5507], ["Ga", 0.5004, 0.8351, 0.5511], ["Ga", 0.5002, 0.3339, 0.5508], ["Ga", 0.6665, 0.6665, 0.5511], ["Ga", 0.8331, 0.9999, 0.5506], ["Ga", 0.6656, 0.1662, 0.5515], ["Ga", 0.8332, 0.4999, 0.5506], ["Ga", 0.9992, 0.8332, 0.5504], ["Ga", 0.9996, 0.3333, 0.5509], ["N", 0.0, 0.5, 0.5369], ["N", 0.1667, 0.8333, 0.5369], ["N", 0.0, 0.0, 0.5369], ["N", 0.1667, 0.3333, 0.5369], ["N", 0.3333, 0.6667, 0.5369], ["N", 0.3333, 0.1667, 0.5369], ["N", 0.5, 0.5, 0.5369], ["N", 0.6667, 0.8333, 0.5369], ["N", 0.5, 0.0, 0.5369], ["N", 0.6667, 0.3333, 0.5369], ["N", 0.8333, 0.6667, 0.5369], ["N", 0.8333, 0.1667, 0.5369], ["Ga", 0.0, 0.5, 0.4945], ["Ga", 0.1667, 0.8333, 0.4945], ["Ga", 0.0, 0.0, 0.4945], ["Ga", 0.1667, 0.3333, 0.4945], ["Ga", 0.3333, 0.6667, 0.4945], ["Ga", 0.3333, 0.1667, 0.4945], ["Ga", 0.5, 0.5, 0.4945], ["Ga", 0.6667, 0.8333, 0.4945], ["Ga", 0.5, 0.0, 0.4945], ["Ga", 0.6667, 0.3333, 0.4945], ["Ga", 0.8333, 0.6667, 0.4945], ["Ga", 0.8333, 0.1667, 0.4945], ["N", 0.1667, 0.6667, 0.4807], ["N", 0.3333, 1.0, 0.4807], ["N", 0.1667, 0.1667, 0.4807], ["N", 0.3333, 0.5, 0.4807], ["N", 0.5, 0.8333, 0.4807], ["N", 0.5, 0.3333, 0.4807], ["N", 0.6667, 0.6667, 0.4807], ["N", 0.8333, 1.0, 0.4807], ["N", 0.6667, 0.1667, 0.4807], ["N", 0.8333, 0.5, 0.4807], ["N", 0.0, 0.8333, 0.4807], ["N", 1.0, 0.3333, 0.4807], ["Ga", 0.1667, 0.6667, 0.4384], ["Ga", 0.3333, 1.0, 0.4384], ["Ga", 0.1667, 0.1667, 0.4384], ["Ga", 0.3333, 0.5, 0.4384], ["Ga", 0.5, 0.8333, 0.4384], ["Ga", 0.5, 0.3333, 0.4384], ["Ga", 0.6667, 0.6667, 0.4384], ["Ga", 0.8333, 1.0, 0.4384], ["Ga", 0.6667, 0.1667, 0.4384], ["Ga", 0.8333, 0.5, 0.4384], ["Ga", 0.0, 0.8333, 0.4384], ["Ga", 1.0, 0.3333, 0.4384], ["N", 0.0, 0.5, 0.4245], ["N", 0.1667, 0.8333, 0.4245], ["N", 0.0, 0.0, 0.4245], ["N", 0.1667, 0.3333, 0.4245], ["N", 0.3333, 0.6667, 0.4245], ["N", 0.3333, 0.1667, 0.4245], ["N", 0.5, 0.5, 0.4245], ["N", 0.6667, 0.8333, 0.4245], ["N", 0.5, 0.0, 0.4245], ["N", 0.6667, 0.3333, 0.4245], ["N", 0.8333, 0.6667, 0.4245], ["N", 0.8333, 0.1667, 0.4245], ["Ga", 0.0, 0.5, 0.3822], ["Ga", 0.1667, 0.8333, 0.3822], ["Ga", 0.0, 0.0, 0.3822], ["Ga", 0.1667, 0.3333, 0.3822], ["Ga", 0.3333, 0.6667, 0.3822], ["Ga", 0.3333, 0.1667, 0.3822], ["Ga", 0.5, 0.5, 0.3822], ["Ga", 0.6667, 0.8333, 0.3822], ["Ga", 0.5, 0.0, 0.3822], ["Ga", 0.6667, 0.3333, 0.3822], ["Ga", 0.8333, 0.6667, 0.3822], ["Ga", 0.8333, 0.1667, 0.3822], ["N", 0.1667, 0.6667, 0.3683], ["N", 0.3333, 1.0, 0.3683], ["N", 0.1667, 0.1667, 0.3683], ["N", 0.3333, 0.5, 0.3683], ["N", 0.5, 0.8333, 0.3683], ["N", 0.5, 0.3333, 0.3683], ["N", 0.6667, 0.6667, 0.3683], ["N", 0.8333, 1.0, 0.3683], ["N", 0.6667, 0.1667, 0.3683], ["N", 0.8333, 0.5, 0.3683], ["N", 0.0, 0.8333, 0.3683], ["N", 1.0, 0.3333, 0.3683], ["H", 0.3333, 1.0, 0.3463], ["H", 0.1667, 0.1667, 0.3463], ["H", 0.3333, 0.5, 0.3463], ["H", 0.5, 0.8333, 0.3463], ["H", 0.6667, 0.6667, 0.3463], ["H", 0.6667, 0.1667, 0.3463], ["H", 0.8333, 0.5, 0.3463], ["H", 0.0, 0.8333, 0.3463], ["H", 1.0, 0.3333, 0.3463], ["Ga", 0.004, 0.498, 0.001], ["Ga", 0.1692, 0.8305, 0.0021], ["Ga", 0.0058, 0.9992, 0.0005], ["Ga", 0.1727, 0.3319, 0.9974], ["Ga", 0.339, 0.6677, 0.0007], ["Ga", 0.3346, 0.1647, 0.9997], ["Ga", 0.5043, 0.5012, 0.0], ["Ga", 0.6739, 0.8348, 0.0017], ["Ga", 0.5022, 0.0006, 0.0001], ["Ga", 0.6704, 0.3339, 0.0006], ["Ga", 0.8361, 0.6649, 0.0004], ["Ga", 0.8347, 0.1645, 0.9979], ["N", 0.1724, 0.6658, 0.0148], ["N", 0.3352, 0.9996, 0.0144], ["N", 0.1695, 0.1664, 0.0139], ["N", 0.3371, 0.5001, 0.0134], ["N", 0.5051, 0.8341, 0.014], ["N", 0.5008, 0.3324, 0.0133], ["N", 0.6701, 0.6656, 0.0147], ["N", 0.8399, 0.0016, 0.0139], ["N", 0.6703, 0.1681, 0.0137], ["N", 0.838, 0.5001, 0.0143], ["N", 0.0017, 0.83, 0.0146], ["N", 0.0037, 0.3298, 0.0125], ["Ga", 0.1675, 0.6664, 0.0566], ["Ga", 0.3339, 0.0005, 0.0563], ["Ga", 0.1671, 0.1672, 0.0558], ["Ga", 0.3334, 0.4995, 0.0557], ["Ga", 0.5005, 0.8335, 0.0562], ["Ga", 0.4998, 0.3331, 0.0558], ["Ga", 0.667, 0.6663, 0.0564], ["Ga", 0.8346, 0.0009, 0.056], ["Ga", 0.6676, 0.1669, 0.0558], ["Ga", 0.8341, 0.5003, 0.0562], ["Ga", 0.9998, 0.8328, 0.0564], ["Ga", 0.0007, 0.3321, 0.0551], ["N", 0.0, 0.5, 0.07], ["N", 0.1667, 0.8333, 0.07], ["N", 0.0, 0.0, 0.07], ["N", 0.1667, 0.3333, 0.07], ["N", 0.3333, 0.6667, 0.07], ["N", 0.3333, 0.1667, 0.07], ["N", 0.5, 0.5, 0.07], ["N", 0.6667, 0.8333, 0.07], ["N", 0.5, 0.0, 0.07], ["N", 0.6667, 0.3333, 0.07], ["N", 0.8333, 0.6667, 0.07], ["N", 0.8333, 0.1667, 0.07], ["Ga", 0.0, 0.5, 0.1124], ["Ga", 0.1667, 0.8333, 0.1124], ["Ga", 0.0, 0.0, 0.1124], ["Ga", 0.1667, 0.3333, 0.1124], ["Ga", 0.3333, 0.6667, 0.1124], ["Ga", 0.3333, 0.1667, 0.1124], ["Ga", 0.5, 0.5, 0.1124], ["Ga", 0.6667, 0.8333, 0.1124], ["Ga", 0.5, 0.0, 0.1124], ["Ga", 0.6667, 0.3333, 0.1124], ["Ga", 0.8333, 0.6667, 0.1124], ["Ga", 0.8333, 0.1667, 0.1124], ["N", 0.1667, 0.6667, 0.1262], ["N", 0.3333, 1.0, 0.1262], ["N", 0.1667, 0.1667, 0.1262], ["N", 0.3333, 0.5, 0.1262], ["N", 0.5, 0.8333, 0.1262], ["N", 0.5, 0.3333, 0.1262], ["N", 0.6667, 0.6667, 0.1262], ["N", 0.8333, 1.0, 0.1262], ["N", 0.6667, 0.1667, 0.1262], ["N", 0.8333, 0.5, 0.1262], ["N", 0.0, 0.8333, 0.1262], ["N", 1.0, 0.3333, 0.1262], ["Ga", 0.1667, 0.6667, 0.1685], ["Ga", 0.3333, 1.0, 0.1685], ["Ga", 0.1667, 0.1667, 0.1685], ["Ga", 0.3333, 0.5, 0.1685], ["Ga", 0.5, 0.8333, 0.1685], ["Ga", 0.5, 0.3333, 0.1685], ["Ga", 0.6667, 0.6667, 0.1685], ["Ga", 0.8333, 1.0, 0.1685], ["Ga", 0.6667, 0.1667, 0.1685], ["Ga", 0.8333, 0.5, 0.1685], ["Ga", 0.0, 0.8333, 0.1685], ["Ga", 1.0, 0.3333, 0.1685], ["N", 0.0, 0.5, 0.1824], ["N", 0.1667, 0.8333, 0.1824], ["N", 0.0, 0.0, 0.1824], ["N", 0.1667, 0.3333, 0.1824], ["N", 0.3333, 0.6667, 0.1824], ["N", 0.3333, 0.1667, 0.1824], ["N", 0.5, 0.5, 0.1824], ["N", 0.6667, 0.8333, 0.1824], ["N", 0.5, 0.0, 0.1824], ["N", 0.6667, 0.3333, 0.1824], ["N", 0.8333, 0.6667, 0.1824], ["N", 0.8333, 0.1667, 0.1824], ["Ga", 0.0, 0.5, 0.2247], ["Ga", 0.1667, 0.8333, 0.2247], ["Ga", 0.0, 0.0, 0.2247], ["Ga", 0.1667, 0.3333, 0.2247], ["Ga", 0.3333, 0.6667, 0.2247], ["Ga", 0.3333, 0.1667, 0.2247], ["Ga", 0.5, 0.5, 0.2247], ["Ga", 0.6667, 0.8333, 0.2247], ["Ga", 0.5, 0.0, 0.2247], ["Ga", 0.6667, 0.3333, 0.2247], ["Ga", 0.8333, 0.6667, 0.2247], ["Ga", 0.8333, 0.1667, 0.2247], ["N", 0.1667, 0.6667, 0.2386], ["N", 0.3333, 1.0, 0.2386], ["N", 0.1667, 0.1667, 0.2386], ["N", 0.3333, 0.5, 0.2386], ["N", 0.5, 0.8333, 0.2386], ["N", 0.5, 0.3333, 0.2386], ["N", 0.6667, 0.6667, 0.2386], ["N", 0.8333, 1.0, 0.2386], ["N", 0.6667, 0.1667, 0.2386], ["N", 0.8333, 0.5, 0.2386], ["N", 0.0, 0.8333, 0.2386], ["N", 1.0, 0.3333, 0.2386], ["H", 0.3333, 1.0, 0.2606], ["H", 0.1667, 0.1667, 0.2606], ["H", 0.3333, 0.5, 0.2606], ["H", 0.5, 0.8333, 0.2606], ["H", 0.6667, 0.6667, 0.2606], ["H", 0.6667, 0.1667, 0.2606], ["H", 0.8333, 0.5, 0.2606], ["H", 0.0, 0.8333, 0.2606], ["H", 1.0, 0.3333, 0.2606], ["O", 0.9516, 0.6849, 0.6964], ["Ti", 0.983, 0.3269, 0.6703], ["O", 0.7767, 0.4995, 0.9047], ["O", 0.2731, 0.9294, 0.7556], ["O", 0.094, 0.4423, 0.697], ["O", 0.4316, 0.8821, 0.8083], ["O", 0.8021, 0.9339, 0.8473], ["O", 0.4792, 0.8404, 0.6841], ["O", 0.8776, 0.8591, 0.693], ["O", 0.3459, 0.5255, 0.6931], ["O", 0.1518, 0.333, 0.6481], ["O", 0.6263, 0.477, 0.8009], ["O", 0.9032, 0.5491, 0.787], ["Sn", 0.8644, 0.8447, 0.936], ["O", 0.0222, 0.9734, 0.9613], ["Ti", 0.3832, 0.5207, 0.87], ["O", 0.4715, 0.1473, 0.7983], ["Ti", 0.315, 0.3711, 0.6699], ["Ti", 0.6793, 0.4984, 0.939], ["O", 0.2134, 0.7356, 0.6958], ["O", 0.3145, 0.148, 0.9598], ["O", 0.9287, 0.3032, 0.7552], ["O", 0.9019, 0.7564, 0.8562], ["O", 0.6499, 0.1394, 0.7429], ["Ti", 0.9948, 0.8195, 0.6674], ["Ti", 0.1705, 0.6632, 0.9435], ["Sn", 0.2947, 0.1135, 0.7733], ["O", 0.1745, 0.8219, 0.9616], ["O", 0.706, 0.0119, 0.7047], ["O", 0.6642, 0.333, 0.8476], ["O", 0.9625, 0.4604, 0.6468], ["Sn", 0.6914, 0.8441, 0.8817], ["Sn", 0.1173, 0.8103, 0.727], ["O", 0.0226, 0.3613, 0.8065], ["O", 0.4238, 0.2795, 0.7479], ["Sn", 0.8332, 0.9947, 0.6729], ["O", 0.3253, 0.2619, 0.6959], ["O", 0.1597, 0.9497, 0.6926], ["Ti", 0.5262, 0.9446, 0.7205], ["O", 0.1499, 0.8171, 0.6449], ["Sn", 0.9688, 0.6618, 0.8845], ["O", 0.1985, 0.6665, 0.7971], ["Ti", 0.8034, 0.4726, 0.6709], ["O", 0.6865, 0.834, 0.9616], ["Sn", 0.4768, 0.448, 0.7702], ["O", 0.8562, 0.6556, 0.6461], ["O", 0.3464, 0.6788, 0.9591], ["Ti", 0.8185, 0.1986, 0.7228], ["Sn", 0.3103, 0.3214, 0.9281], ["O", 0.39, 0.5337, 0.9122], ["Ti", 0.7694, 0.6731, 0.7147], ["O", 0.69, 0.7046, 0.9131], ["Ti", 0.7933, 0.6194, 0.7835], ["O", 0.0105, 0.822, 0.9132], ["O", 0.3844, 0.7502, 0.7323], ["Ti", 0.2233, 0.5839, 0.7187], ["O", 0.4028, 0.1539, 0.8646], ["O", 0.9623, 0.227, 0.8654], ["O", 0.5237, 0.5218, 0.9594], ["O", 0.682, 0.3733, 0.9615], ["Sn", 0.495, 0.3098, 0.8278], ["O", 0.8212, 0.1465, 0.9587], ["O", 0.6728, 0.3587, 0.6465], ["O", 0.6988, 0.5025, 0.6961], ["Ti", 0.9521, 0.9552, 0.7676], ["Sn", 0.2382, 0.8443, 0.8171], ["O", 0.1642, 0.9648, 0.8057], ["Sn", 0.5798, 0.0598, 0.785], ["O", 0.9775, 0.9686, 0.6459], ["O", 0.8713, 0.9898, 0.9059], ["O", 0.5745, 0.8731, 0.913], ["O", 0.2259, 0.5136, 0.756], ["O", 0.8253, 0.3233, 0.694], ["Sn", 0.349, 0.1061, 0.6795], ["O", 0.458, 0.4203, 0.8574], ["O", 0.9524, 0.1754, 0.6962], ["Ti", 0.1992, 0.9856, 0.9394], ["O", 0.3403, 0.2876, 0.8008], ["Sn", 0.512, 0.6847, 0.672], ["O", 0.0832, 0.6191, 0.7391], ["O", 0.4758, 0.6095, 0.7868], ["O", 0.6279, 0.7009, 0.7058], ["O", 0.425, 0.9998, 0.6473], ["Ti", 0.316, 0.8145, 0.6641], ["Sn", 0.044, 0.4973, 0.7741], ["O", 0.8603, 0.0462, 0.7564], ["O", 0.7543, 0.131, 0.8063], ["O", 0.4402, 0.0356, 0.7054], ["O", 0.0335, 0.5247, 0.962], ["O", 0.6723, 0.8342, 0.6472], ["Sn", 0.0425, 0.414, 0.8484], ["O", 0.1908, 0.8482, 0.8586], ["Sn", 0.3899, 0.719, 0.776], ["O", 0.3014, 0.9671, 0.9113], ["Ti", 0.9122, 0.1728, 0.7885], ["O", 0.3393, 0.6814, 0.6443], ["O", 0.199, 0.3384, 0.9587], ["O", 0.115, 0.6388, 0.9076], ["Ti", 0.0427, 0.1443, 0.8851], ["O", 0.9303, 0.7832, 0.7468], ["O", 0.2442, 0.5203, 0.8497], ["O", 0.8472, 0.1512, 0.646], ["Ti", 0.938, 0.905, 0.8341], ["O", 0.0906, 0.0452, 0.8596], ["O", 0.1175, 0.0681, 0.7528], ["Ti", 0.241, 0.0168, 0.8785], ["O", 0.5052, 0.3522, 0.917], ["O", 0.5639, 0.9023, 0.762], ["Sn", 0.6512, 0.0576, 0.9356], ["O", 0.5207, 0.6989, 0.864], ["O", 0.983, 0.0655, 0.8032], ["Sn", 0.6068, 0.2995, 0.8877], ["O", 0.8608, 0.7987, 0.7988], ["O", 0.4935, 0.0017, 0.9612], ["O", 0.3304, 0.2046, 0.6448], ["O", 0.1802, 0.1062, 0.9114], ["O", 0.4772, 0.5096, 0.6476], ["O", 0.6785, 0.5808, 0.7508], ["O", 0.8177, 0.6629, 0.9599], ["Sn", 0.5169, 0.6891, 0.9379], ["O", 0.1982, 0.3174, 0.8921], ["O", 0.6637, 0.1714, 0.9027], ["O", 0.9687, 0.5378, 0.8534]]}, "structure_after_r2scan": {"lattice_angstrom": [[9.567, 5.524, 0.0], [-9.567, 5.524, 0.0], [0.0, 0.0, 46.231]], "sites_fractional": [["Ga", 0.9923, 0.4974, 0.6074], ["Ga", 0.163, 0.8361, 0.6064], ["Ga", 0.9956, 0.9986, 0.6069], ["Ga", 0.1592, 0.3332, 0.6065], ["Ga", 0.3295, 0.67, 0.6058], ["Ga", 0.3317, 0.1688, 0.6123], ["Ga", 0.4947, 0.4997, 0.6074], ["Ga", 0.6643, 0.8347, 0.6062], ["Ga", 0.494, 0.0011, 0.6054], ["Ga", 0.6637, 0.3345, 0.6062], ["Ga", 0.8319, 0.6648, 0.6061], ["Ga", 0.8286, 0.1634, 0.6066], ["N", 0.1598, 0.6657, 0.5936], ["N", 0.3271, 0.0053, 0.5929], ["N", 0.165, 0.1674, 0.595], ["N", 0.3277, 0.5004, 0.5932], ["N", 0.4989, 0.8355, 0.5922], ["N", 0.4938, 0.3324, 0.5943], ["N", 0.6631, 0.6655, 0.5939], ["N", 0.8304, 0.9987, 0.5925], ["N", 0.6641, 0.1672, 0.5933], ["N", 0.8303, 0.4994, 0.5919], ["N", 0.9962, 0.8336, 0.5924], ["N", 0.9944, 0.3322, 0.5928], ["Ga", 0.1653, 0.6664, 0.5511], ["Ga", 0.3321, 0.0017, 0.5511], ["Ga", 0.1676, 0.1666, 0.5519], ["Ga", 0.3326, 0.5, 0.5509], ["Ga", 0.5002, 0.8339, 0.5504], ["Ga", 0.4981, 0.3323, 0.5516], ["Ga", 0.6663, 0.6663, 0.5511], ["Ga", 0.8332, 0.9999, 0.5506], ["Ga", 0.6666, 0.1669, 0.5509], ["Ga", 0.8334, 0.5, 0.5504], ["Ga", 0.9997, 0.8335, 0.5507], ["Ga", 0.9994, 0.3334, 0.5508], ["N", 0.0, 0.5, 0.5369], ["N", 0.1667, 0.8333, 0.5369], ["N", 0.0, 0.0, 0.5369], ["N", 0.1667, 0.3333, 0.5369], ["N", 0.3333, 0.6667, 0.5369], ["N", 0.3333, 0.1667, 0.5369], ["N", 0.5, 0.5, 0.5369], ["N", 0.6667, 0.8333, 0.5369], ["N", 0.5, 0.0, 0.5369], ["N", 0.6667, 0.3333, 0.5369], ["N", 0.8333, 0.6667, 0.5369], ["N", 0.8333, 0.1667, 0.5369], ["Ga", 0.0, 0.5, 0.4945], ["Ga", 0.1667, 0.8333, 0.4945], ["Ga", 0.0, 0.0, 0.4945], ["Ga", 0.1667, 0.3333, 0.4945], ["Ga", 0.3333, 0.6667, 0.4945], ["Ga", 0.3333, 0.1667, 0.4945], ["Ga", 0.5, 0.5, 0.4945], ["Ga", 0.6667, 0.8333, 0.4945], ["Ga", 0.5, 0.0, 0.4945], ["Ga", 0.6667, 0.3333, 0.4945], ["Ga", 0.8333, 0.6667, 0.4945], ["Ga", 0.8333, 0.1667, 0.4945], ["N", 0.1667, 0.6667, 0.4807], ["N", 0.3333, 1.0, 0.4807], ["N", 0.1667, 0.1667, 0.4807], ["N", 0.3333, 0.5, 0.4807], ["N", 0.5, 0.8333, 0.4807], ["N", 0.5, 0.3333, 0.4807], ["N", 0.6667, 0.6667, 0.4807], ["N", 0.8333, 1.0, 0.4807], ["N", 0.6667, 0.1667, 0.4807], ["N", 0.8333, 0.5, 0.4807], ["N", 0.0, 0.8333, 0.4807], ["N", 1.0, 0.3333, 0.4807], ["Ga", 0.1667, 0.6667, 0.4384], ["Ga", 0.3333, 1.0, 0.4384], ["Ga", 0.1667, 0.1667, 0.4384], ["Ga", 0.3333, 0.5, 0.4384], ["Ga", 0.5, 0.8333, 0.4384], ["Ga", 0.5, 0.3333, 0.4384], ["Ga", 0.6667, 0.6667, 0.4384], ["Ga", 0.8333, 1.0, 0.4384], ["Ga", 0.6667, 0.1667, 0.4384], ["Ga", 0.8333, 0.5, 0.4384], ["Ga", 0.0, 0.8333, 0.4384], ["Ga", 1.0, 0.3333, 0.4384], ["N", 0.0, 0.5, 0.4245], ["N", 0.1667, 0.8333, 0.4245], ["N", 0.0, 0.0, 0.4245], ["N", 0.1667, 0.3333, 0.4245], ["N", 0.3333, 0.6667, 0.4245], ["N", 0.3333, 0.1667, 0.4245], ["N", 0.5, 0.5, 0.4245], ["N", 0.6667, 0.8333, 0.4245], ["N", 0.5, 0.0, 0.4245], ["N", 0.6667, 0.3333, 0.4245], ["N", 0.8333, 0.6667, 0.4245], ["N", 0.8333, 0.1667, 0.4245], ["Ga", 0.0, 0.5, 0.3822], ["Ga", 0.1667, 0.8333, 0.3822], ["Ga", 0.0, 0.0, 0.3822], ["Ga", 0.1667, 0.3333, 0.3822], ["Ga", 0.3333, 0.6667, 0.3822], ["Ga", 0.3333, 0.1667, 0.3822], ["Ga", 0.5, 0.5, 0.3822], ["Ga", 0.6667, 0.8333, 0.3822], ["Ga", 0.5, 0.0, 0.3822], ["Ga", 0.6667, 0.3333, 0.3822], ["Ga", 0.8333, 0.6667, 0.3822], ["Ga", 0.8333, 0.1667, 0.3822], ["N", 0.1667, 0.6667, 0.3683], ["N", 0.3333, 1.0, 0.3683], ["N", 0.1667, 0.1667, 0.3683], ["N", 0.3333, 0.5, 0.3683], ["N", 0.5, 0.8333, 0.3683], ["N", 0.5, 0.3333, 0.3683], ["N", 0.6667, 0.6667, 0.3683], ["N", 0.8333, 1.0, 0.3683], ["N", 0.6667, 0.1667, 0.3683], ["N", 0.8333, 0.5, 0.3683], ["N", 0.0, 0.8333, 0.3683], ["N", 1.0, 0.3333, 0.3683], ["H", 0.3333, 1.0, 0.3463], ["H", 0.1667, 0.1667, 0.3463], ["H", 0.3333, 0.5, 0.3463], ["H", 0.5, 0.8333, 0.3463], ["H", 0.6667, 0.6667, 0.3463], ["H", 0.6667, 0.1667, 0.3463], ["H", 0.8333, 0.5, 0.3463], ["H", 0.0, 0.8333, 0.3463], ["H", 1.0, 0.3333, 0.3463], ["Ga", 0.0047, 0.4985, 0.0008], ["Ga", 0.1698, 0.8315, 0.0023], ["Ga", 0.0059, 0.9995, 0.0005], ["Ga", 0.1734, 0.3319, 0.9971], ["Ga", 0.3398, 0.6682, 0.0007], ["Ga", 0.3351, 0.1652, 0.9997], ["Ga", 0.5048, 0.5015, 0.9999], ["Ga", 0.6742, 0.8348, 0.0015], ["Ga", 0.5028, 0.0011, 1.0], ["Ga", 0.6706, 0.3344, 0.0006], ["Ga", 0.8362, 0.665, 0.0003], ["Ga", 0.8345, 0.1648, 0.9976], ["N", 0.1731, 0.6663, 0.0147], ["N", 0.336, 0.0002, 0.0143], ["N", 0.17, 0.1666, 0.0137], ["N", 0.3374, 0.5002, 0.0132], ["N", 0.506, 0.8347, 0.0139], ["N", 0.5015, 0.333, 0.0132], ["N", 0.6706, 0.6659, 0.0146], ["N", 0.84, 0.002, 0.0136], ["N", 0.6707, 0.1684, 0.0136], ["N", 0.8385, 0.5005, 0.014], ["N", 0.0018, 0.8302, 0.0144], ["N", 0.0043, 0.3299, 0.0121], ["Ga", 0.1676, 0.6665, 0.0566], ["Ga", 0.3341, 0.0007, 0.0563], ["Ga", 0.1671, 0.1672, 0.0558], ["Ga", 0.3334, 0.4995, 0.0557], ["Ga", 0.5006, 0.8336, 0.0561], ["Ga", 0.4999, 0.3332, 0.0558], ["Ga", 0.667, 0.6664, 0.0564], ["Ga", 0.8346, 0.001, 0.0559], ["Ga", 0.6676, 0.167, 0.0558], ["Ga", 0.8341, 0.5004, 0.0562], ["Ga", 0.9997, 0.8328, 0.0564], ["Ga", 0.0007, 0.332, 0.055], ["N", 0.0, 0.5, 0.07], ["N", 0.1667, 0.8333, 0.07], ["N", 0.0, 0.0, 0.07], ["N", 0.1667, 0.3333, 0.07], ["N", 0.3333, 0.6667, 0.07], ["N", 0.3333, 0.1667, 0.07], ["N", 0.5, 0.5, 0.07], ["N", 0.6667, 0.8333, 0.07], ["N", 0.5, 0.0, 0.07], ["N", 0.6667, 0.3333, 0.07], ["N", 0.8333, 0.6667, 0.07], ["N", 0.8333, 0.1667, 0.07], ["Ga", 0.0, 0.5, 0.1124], ["Ga", 0.1667, 0.8333, 0.1124], ["Ga", 0.0, 0.0, 0.1124], ["Ga", 0.1667, 0.3333, 0.1124], ["Ga", 0.3333, 0.6667, 0.1124], ["Ga", 0.3333, 0.1667, 0.1124], ["Ga", 0.5, 0.5, 0.1124], ["Ga", 0.6667, 0.8333, 0.1124], ["Ga", 0.5, 0.0, 0.1124], ["Ga", 0.6667, 0.3333, 0.1124], ["Ga", 0.8333, 0.6667, 0.1124], ["Ga", 0.8333, 0.1667, 0.1124], ["N", 0.1667, 0.6667, 0.1262], ["N", 0.3333, 1.0, 0.1262], ["N", 0.1667, 0.1667, 0.1262], ["N", 0.3333, 0.5, 0.1262], ["N", 0.5, 0.8333, 0.1262], ["N", 0.5, 0.3333, 0.1262], ["N", 0.6667, 0.6667, 0.1262], ["N", 0.8333, 1.0, 0.1262], ["N", 0.6667, 0.1667, 0.1262], ["N", 0.8333, 0.5, 0.1262], ["N", 0.0, 0.8333, 0.1262], ["N", 1.0, 0.3333, 0.1262], ["Ga", 0.1667, 0.6667, 0.1685], ["Ga", 0.3333, 1.0, 0.1685], ["Ga", 0.1667, 0.1667, 0.1685], ["Ga", 0.3333, 0.5, 0.1685], ["Ga", 0.5, 0.8333, 0.1685], ["Ga", 0.5, 0.3333, 0.1685], ["Ga", 0.6667, 0.6667, 0.1685], ["Ga", 0.8333, 1.0, 0.1685], ["Ga", 0.6667, 0.1667, 0.1685], ["Ga", 0.8333, 0.5, 0.1685], ["Ga", 0.0, 0.8333, 0.1685], ["Ga", 1.0, 0.3333, 0.1685], ["N", 0.0, 0.5, 0.1824], ["N", 0.1667, 0.8333, 0.1824], ["N", 0.0, 0.0, 0.1824], ["N", 0.1667, 0.3333, 0.1824], ["N", 0.3333, 0.6667, 0.1824], ["N", 0.3333, 0.1667, 0.1824], ["N", 0.5, 0.5, 0.1824], ["N", 0.6667, 0.8333, 0.1824], ["N", 0.5, 0.0, 0.1824], ["N", 0.6667, 0.3333, 0.1824], ["N", 0.8333, 0.6667, 0.1824], ["N", 0.8333, 0.1667, 0.1824], ["Ga", 0.0, 0.5, 0.2247], ["Ga", 0.1667, 0.8333, 0.2247], ["Ga", 0.0, 0.0, 0.2247], ["Ga", 0.1667, 0.3333, 0.2247], ["Ga", 0.3333, 0.6667, 0.2247], ["Ga", 0.3333, 0.1667, 0.2247], ["Ga", 0.5, 0.5, 0.2247], ["Ga", 0.6667, 0.8333, 0.2247], ["Ga", 0.5, 0.0, 0.2247], ["Ga", 0.6667, 0.3333, 0.2247], ["Ga", 0.8333, 0.6667, 0.2247], ["Ga", 0.8333, 0.1667, 0.2247], ["N", 0.1667, 0.6667, 0.2386], ["N", 0.3333, 1.0, 0.2386], ["N", 0.1667, 0.1667, 0.2386], ["N", 0.3333, 0.5, 0.2386], ["N", 0.5, 0.8333, 0.2386], ["N", 0.5, 0.3333, 0.2386], ["N", 0.6667, 0.6667, 0.2386], ["N", 0.8333, 1.0, 0.2386], ["N", 0.6667, 0.1667, 0.2386], ["N", 0.8333, 0.5, 0.2386], ["N", 0.0, 0.8333, 0.2386], ["N", 1.0, 0.3333, 0.2386], ["H", 0.3333, 1.0, 0.2606], ["H", 0.1667, 0.1667, 0.2606], ["H", 0.3333, 0.5, 0.2606], ["H", 0.5, 0.8333, 0.2606], ["H", 0.6667, 0.6667, 0.2606], ["H", 0.6667, 0.1667, 0.2606], ["H", 0.8333, 0.5, 0.2606], ["H", 0.0, 0.8333, 0.2606], ["H", 1.0, 0.3333, 0.2606], ["O", 0.9367, 0.6793, 0.6958], ["Ti", 0.9691, 0.3231, 0.67], ["O", 0.776, 0.4969, 0.9042], ["O", 0.2632, 0.9128, 0.7536], ["O", 0.0776, 0.4249, 0.6983], ["O", 0.4184, 0.8603, 0.8088], ["O", 0.8001, 0.9241, 0.8471], ["O", 0.4732, 0.8384, 0.6867], ["O", 0.8612, 0.8507, 0.6923], ["O", 0.3308, 0.5307, 0.6911], ["O", 0.1413, 0.3343, 0.6475], ["O", 0.614, 0.4493, 0.796], ["O", 0.8956, 0.5415, 0.7864], ["Sn", 0.8646, 0.8424, 0.9359], ["O", 0.0215, 0.9728, 0.9611], ["Ti", 0.3796, 0.514, 0.8691], ["O", 0.4593, 0.1267, 0.7989], ["Ti", 0.2968, 0.3695, 0.6692], ["Ti", 0.6791, 0.4961, 0.9389], ["O", 0.1995, 0.7295, 0.6957], ["O", 0.3154, 0.1479, 0.9597], ["O", 0.9059, 0.285, 0.7558], ["O", 0.9033, 0.7481, 0.8562], ["O", 0.6211, 0.1174, 0.7435], ["Ti", 0.992, 0.8241, 0.6671], ["Ti", 0.1725, 0.6644, 0.9438], ["Sn", 0.2774, 0.0814, 0.7746], ["O", 0.1755, 0.8227, 0.9618], ["O", 0.6922, 0.0036, 0.7064], ["O", 0.6607, 0.3325, 0.8466], ["O", 0.9592, 0.4602, 0.647], ["Sn", 0.6897, 0.8382, 0.8815], ["Sn", 0.0977, 0.7911, 0.7267], ["O", 0.0117, 0.348, 0.8061], ["O", 0.4029, 0.2308, 0.7424], ["Sn", 0.8196, 0.9886, 0.6732], ["O", 0.2601, 0.2683, 0.7013], ["O", 0.1368, 0.9482, 0.6978], ["Ti", 0.5108, 0.9329, 0.7226], ["O", 0.1597, 0.8444, 0.6467], ["Sn", 0.9716, 0.6577, 0.885], ["O", 0.1858, 0.6448, 0.7974], ["Ti", 0.7985, 0.4754, 0.6698], ["O", 0.6863, 0.8307, 0.9612], ["Sn", 0.4675, 0.4169, 0.7647], ["O", 0.8607, 0.6596, 0.6455], ["O", 0.3472, 0.6775, 0.9591], ["Ti", 0.8026, 0.1915, 0.7218], ["Sn", 0.3098, 0.3208, 0.9272], ["O", 0.3897, 0.5314, 0.9116], ["Ti", 0.7515, 0.664, 0.7125], ["O", 0.6901, 0.7019, 0.9128], ["Ti", 0.7844, 0.6076, 0.7807], ["O", 0.0107, 0.8186, 0.9134], ["O", 0.3694, 0.7423, 0.7333], ["Ti", 0.2105, 0.5846, 0.7152], ["O", 0.4, 0.1504, 0.8638], ["O", 0.9628, 0.2212, 0.8649], ["O", 0.5241, 0.5203, 0.9592], ["O", 0.6795, 0.3698, 0.9612], ["Sn", 0.49, 0.2997, 0.8256], ["O", 0.8185, 0.1467, 0.9583], ["O", 0.6746, 0.3623, 0.6451], ["O", 0.6805, 0.4965, 0.693], ["Ti", 0.9348, 0.9374, 0.7679], ["Sn", 0.2258, 0.8156, 0.8194], ["O", 0.1515, 0.9362, 0.8069], ["Sn", 0.5659, 0.0357, 0.7859], ["O", 0.9704, 0.967, 0.6466], ["O", 0.8725, 0.9857, 0.9053], ["O", 0.5755, 0.872, 0.9127], ["O", 0.2116, 0.5044, 0.7542], ["O", 0.8102, 0.318, 0.6939], ["Sn", 0.3209, 0.1301, 0.6976], ["O", 0.4485, 0.4135, 0.8534], ["O", 0.9325, 0.1668, 0.6972], ["Ti", 0.1994, 0.9857, 0.9397], ["O", 0.3344, 0.269, 0.7961], ["Sn", 0.4971, 0.6847, 0.6701], ["O", 0.0602, 0.6013, 0.7383], ["O", 0.4637, 0.5784, 0.7818], ["O", 0.6088, 0.6897, 0.7044], ["O", 0.4537, 0.9979, 0.6433], ["Ti", 0.3358, 0.8582, 0.666], ["Sn", 0.0318, 0.4815, 0.7726], ["O", 0.8461, 0.0301, 0.7574], ["O", 0.7415, 0.1129, 0.8071], ["O", 0.4119, 0.0139, 0.6994], ["O", 0.0345, 0.5253, 0.9618], ["O", 0.6642, 0.8351, 0.647], ["Sn", 0.0409, 0.4067, 0.8475], ["O", 0.1892, 0.8377, 0.8606], ["Sn", 0.3753, 0.6906, 0.7748], ["O", 0.3029, 0.9685, 0.9115], ["Ti", 0.8992, 0.1575, 0.7889], ["O", 0.3447, 0.704, 0.645], ["O", 0.1992, 0.3354, 0.9582], ["O", 0.1187, 0.6377, 0.9077], ["Ti", 0.0429, 0.1371, 0.8845], ["O", 0.9068, 0.7628, 0.7472], ["O", 0.2425, 0.5187, 0.8488], ["O", 0.8419, 0.149, 0.6462], ["Ti", 0.9341, 0.8918, 0.8334], ["O", 0.0885, 0.0369, 0.8592], ["O", 0.1042, 0.0466, 0.754], ["Ti", 0.2406, 0.012, 0.8784], ["O", 0.5049, 0.3527, 0.9159], ["O", 0.5542, 0.8797, 0.763], ["Sn", 0.6492, 0.0571, 0.935], ["O", 0.5182, 0.6932, 0.8639], ["O", 0.974, 0.0509, 0.8032], ["Sn", 0.6058, 0.2991, 0.8866], ["O", 0.8463, 0.782, 0.7989], ["O", 0.4928, 0.9999, 0.961], ["O", 0.3294, 0.2063, 0.6531], ["O", 0.1776, 0.1031, 0.9112], ["O", 0.465, 0.5082, 0.6472], ["O", 0.663, 0.5541, 0.7475], ["O", 0.817, 0.6602, 0.9596], ["Sn", 0.5164, 0.6865, 0.9376], ["O", 0.203, 0.3144, 0.8904], ["O", 0.6601, 0.1698, 0.902], ["O", 0.9726, 0.5343, 0.8537]]}, "definitions": "The barrier for holes is the channel's valence edge less the insulator's, and that for electrons is the insulator's conduction edge less the channel's. By our own rule, the glass's valence edge passes over one filled level for every 20 anions, which in oxides usually puts it 0.2 to 0.7 eV under the highest, and with nitrogen can put it further. Its conduction edge passes over up to as many empty levels that are spread over fewer than ten atoms.", "run_times": ["r²SCAN and HSE06 on the channel's crystal (4 atoms): 11 s on 16 vCPUs (Intel Xeon).", "melt, quench and vibrations of the glass with PET-MAD, 6 runs (108 atoms): 1,410 to 3,450 s each on 4 vCPUs (AMD EPYC).", "r²SCAN relaxation of the glass in the DFT code, 6 runs (108 atoms): 297 to 1,171 s each on 16 vCPUs (Intel Xeon).", "levels of the glass in the DFT code, once with HSE06 and twice with dielectric-dependent PBE0, 6 runs (108 atoms): 498 to 1,029 s each on 16 vCPUs (Intel Xeon).", "melt and quench of the insulator on the channel with PET-MAD, 10 runs (291 atoms): 561 to 1,327 s each on 16 vCPUs (AMD EPYC, Intel Xeon).", "r²SCAN relaxation of the stack in the DFT code, 10 runs (381 atoms): 349 to 1,211 s each on 16 vCPUs (Intel Xeon)."]}